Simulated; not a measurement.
{"formula": "Sc6As2P3S", "space_group": "C2/m", "property": "Bader charges", "method": {"name": "r²SCAN, with Bader's analysis of the density", "program": "our DFT code", "known_error": "In our tests on over 100 crystals, our DFT code's and VASP's mean charges of an element differed by 0.01 e in the median, and by about 0.3 e at most, in perchlorates, where our DFT code's match a calculation with all the electrons."}, "notes": ["A Bader charge is not an oxidation state: in a salt it's usually smaller, and in an alloy it also counts how the atoms share the space.", "Our own script averages the atoms' charges, and gives any maximum of the density on a bond between two like atoms of a non-metal or metalloid to those atoms.", "Electrons between the atoms, as in an electride, count as an atom's unless the density has a maximum there."], "structure": {"cell": {"a": 16.498, "b": 3.784, "c": 7.583, "beta": 103.33}, "sites": [["Sc", "4i", 0.1648, 0, 0.0875], ["Sc", "4i", 0.1677, 0, 0.5784], ["Sc", "4i", 0.4981, 0, 0.755], ["As", "4i", 0.3343, 0, 0.1686], ["P", "2a", 0, 0, 0], ["P", "4i", 0.334, 0, 0.6657], ["S", "2c", 0, 0, 0.5]], "relaxed_in": "r²SCAN", "starting_structure": "a calculated one from the Alexandria database"}, "values": {"mean_charges_e": {"Sc": 1.7, "As": -1.68, "P": -1.79, "S": -1.47}, "mean_basin_volumes_Å3": {"Sc": 10.7, "As": 28.9, "P": 27.4, "S": 26.0}}, "ground_state": {"method": "r²SCAN", "program": "our DFT code", "energy_above_hull_meV_per_atom": 6, "magnetic_order": "none"}, "run_times": {"this_property": ["Our DFT code, r²SCAN single point with Bader charges (12 atoms, 450 k-points): 20 s on 16 vCPUs (AMD EPYC)."]}}